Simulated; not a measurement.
{"material": "amorphous Zr₀.₉Dy₀.₁O₁.₉₅ on GaN", "family": "amorphous insulators on GaN and silicon carbide", "design": {"channel": "GaN", "host": "Zr", "guest": "Dy", "share": 0.1, "nitrogen": 0}, "what": "one periodic stack of amorphous Zr₀.₉Dy₀.₁O₁.₉₅ and GaN(0001), with two interfaces", "formula": "Dy4Ga120Zr32H18N120O79", "method": "Quenched from the melt with the learned potential PET-MAD, and partly relaxed in r²SCAN (our DFT code) with the channel's inner planes held. The barriers use this stack's line-up, HSE06 edges for the channel, and dielectric-dependent PBE0 edges for the vibrating glass. The channel is two mirrored halves, whose backs are capped with hydrogen and face each other across a gap.", "check_against_measurements": {"summary": "Barriers for holes were compared with 18 photoemission values from three groups, mostly of simple oxides on GaN. A change of insulator within one group's values was 0.63 eV off, against 1.03 eV for predicting no change, but among the metal oxides alone it was hardly better than predicting no change. Barriers for electrons failed the same check (1.6 eV off, no better than no change), and oxynitrides, the interface's own dipole and the other properties are unchecked.", "properties": {"barrier for holes": {"bar": "missed, with an error in a change of 0.63 eV, where 0.5 was allowed and predicting no change gives 1.03", "least_change_taken_as_resolved": "0.65 eV"}}, "failed": {"barrier for electrons": "an error in a change of 1.63 eV, against a bar of 0.50 and 1.60 for predicting no change"}}, "known_limit": "Against 12 measured cases on GaN and SiC, ten of this method's conduction edges were within about 0.8 eV, as often high as low. MgO's was about 3 eV too low, and that of an oxide of Al and Ti 1.5 eV too high. So a change in the barrier for electrons between insulators was no better than predicting none. Where our DFT code holds a lanthanide's 4f shell in the core, it uses pslibrary's PAW files with an added f projector. That projector was set by agreement with VASP, so a repeat in VASP isn't wholly independent.", "caveats": ["The learned potential treated Dy as Y. DFT has Dy with its 4f shell in the core, so the edges leave out any 4f levels.", "By our own rule, a cell is partly crystallised if its cations' strongest Bragg peak is over half a perfect crystal's. Glassy ones have 0.15 to 0.4 of it, and some lie between.", "The hybrid's gaps of these glasses can miss those of real films by about 2 eV either way. Silica's is 9.9 eV against a measured 8.9 (Afanas'ev and Stesmans, 2000), and MgO's barriers on GaN are 2.3 eV for holes and 0.1 for electrons, against a measured 1.2 and 2.8 (Supardan and colleagues, 2019)."], "against_photoemission": "This very pair wasn't compared. In the check's ZrO₂ on GaN, the insulator's conduction edge over the channel's valence edge is 0.32 eV below one group's measured value, and the barrier for holes is 0.75 eV above one group's measured value. This design may miss by another amount.", "quench_ps": 13.8, "partly_crystallised": false, "strongest_bragg_peak_of_the_cations": 0.449, "barriers_ev": {"electrons": 1.479, "holes": 0.865}, "r2scan_gap_at_one_k_point_ev": 2.306, "largest_force_left_ev_angstrom": 0.097, "structure_from_learned_potential": {"lattice_angstrom": [[9.567, 5.524, 0.0], [-9.567, 5.524, 0.0], [0.0, 0.0, 44.686]], "sites_fractional": [["Ga", 0.0053, 0.5, 0.6284], ["Ga", 0.1708, 0.8348, 0.6279], ["Ga", 0.0023, 0.0007, 0.6278], ["Ga", 0.169, 0.332, 0.6284], ["Ga", 0.338, 0.6651, 0.6284], ["Ga", 0.3361, 0.1674, 0.6279], ["Ga", 0.5033, 0.4998, 0.6292], ["Ga", 0.6712, 0.8316, 0.6258], ["Ga", 0.5019, 0.0026, 0.625], ["Ga", 0.6723, 0.3302, 0.627], ["Ga", 0.8298, 0.6605, 0.6302], ["Ga", 0.8368, 0.1662, 0.6243], ["N", 0.1712, 0.6664, 0.6141], ["N", 0.3322, 0.0007, 0.6123], ["N", 0.1678, 0.1666, 0.6131], ["N", 0.3371, 0.4989, 0.6143], ["N", 0.5029, 0.8323, 0.6135], ["N", 0.5058, 0.3346, 0.6143], ["N", 0.6682, 0.6629, 0.6132], ["N", 0.8363, 0.9988, 0.6122], ["N", 0.6699, 0.1662, 0.6118], ["N", 0.8383, 0.4994, 0.6139], ["N", 0.9987, 0.8298, 0.6154], ["N", 0.0049, 0.3353, 0.6131], ["Ga", 0.1674, 0.6666, 0.5702], ["Ga", 0.3323, 0.0002, 0.5693], ["Ga", 0.1668, 0.1668, 0.5699], ["Ga", 0.334, 0.4997, 0.5703], ["Ga", 0.5002, 0.8326, 0.5697], ["Ga", 0.5006, 0.3336, 0.5703], ["Ga", 0.6669, 0.6654, 0.5698], ["Ga", 0.8341, 0.9996, 0.569], ["Ga", 0.6669, 0.167, 0.5687], ["Ga", 0.8343, 0.5004, 0.5702], ["Ga", 0.9993, 0.8325, 0.5707], ["Ga", 0.0015, 0.3346, 0.5696], ["N", 0.0, 0.5, 0.5554], ["N", 0.1667, 0.8333, 0.5554], ["N", 0.0, 0.0, 0.5554], ["N", 0.1667, 0.3333, 0.5554], ["N", 0.3333, 0.6667, 0.5554], ["N", 0.3333, 0.1667, 0.5554], ["N", 0.5, 0.5, 0.5554], ["N", 0.6667, 0.8333, 0.5554], ["N", 0.5, 0.0, 0.5554], ["N", 0.6667, 0.3333, 0.5554], ["N", 0.8333, 0.6667, 0.5554], ["N", 0.8333, 0.1667, 0.5554], ["Ga", 0.0, 0.5, 0.5116], ["Ga", 0.1667, 0.8333, 0.5116], ["Ga", 0.0, 0.0, 0.5116], ["Ga", 0.1667, 0.3333, 0.5116], ["Ga", 0.3333, 0.6667, 0.5116], ["Ga", 0.3333, 0.1667, 0.5116], ["Ga", 0.5, 0.5, 0.5116], ["Ga", 0.6667, 0.8333, 0.5116], ["Ga", 0.5, 0.0, 0.5116], ["Ga", 0.6667, 0.3333, 0.5116], ["Ga", 0.8333, 0.6667, 0.5116], ["Ga", 0.8333, 0.1667, 0.5116], ["N", 0.1667, 0.6667, 0.4973], ["N", 0.3333, 1.0, 0.4973], ["N", 0.1667, 0.1667, 0.4973], ["N", 0.3333, 0.5, 0.4973], ["N", 0.5, 0.8333, 0.4973], ["N", 0.5, 0.3333, 0.4973], ["N", 0.6667, 0.6667, 0.4973], ["N", 0.8333, 1.0, 0.4973], ["N", 0.6667, 0.1667, 0.4973], ["N", 0.8333, 0.5, 0.4973], ["N", 0.0, 0.8333, 0.4973], ["N", 1.0, 0.3333, 0.4973], ["Ga", 0.1667, 0.6667, 0.4535], ["Ga", 0.3333, 1.0, 0.4535], ["Ga", 0.1667, 0.1667, 0.4535], ["Ga", 0.3333, 0.5, 0.4535], ["Ga", 0.5, 0.8333, 0.4535], ["Ga", 0.5, 0.3333, 0.4535], ["Ga", 0.6667, 0.6667, 0.4535], ["Ga", 0.8333, 1.0, 0.4535], ["Ga", 0.6667, 0.1667, 0.4535], ["Ga", 0.8333, 0.5, 0.4535], ["Ga", 0.0, 0.8333, 0.4535], ["Ga", 1.0, 0.3333, 0.4535], ["N", 0.0, 0.5, 0.4392], ["N", 0.1667, 0.8333, 0.4392], ["N", 0.0, 0.0, 0.4392], ["N", 0.1667, 0.3333, 0.4392], ["N", 0.3333, 0.6667, 0.4392], ["N", 0.3333, 0.1667, 0.4392], ["N", 0.5, 0.5, 0.4392], ["N", 0.6667, 0.8333, 0.4392], ["N", 0.5, 0.0, 0.4392], ["N", 0.6667, 0.3333, 0.4392], ["N", 0.8333, 0.6667, 0.4392], ["N", 0.8333, 0.1667, 0.4392], ["Ga", 0.0, 0.5, 0.3954], ["Ga", 0.1667, 0.8333, 0.3954], ["Ga", 0.0, 0.0, 0.3954], ["Ga", 0.1667, 0.3333, 0.3954], ["Ga", 0.3333, 0.6667, 0.3954], ["Ga", 0.3333, 0.1667, 0.3954], ["Ga", 0.5, 0.5, 0.3954], ["Ga", 0.6667, 0.8333, 0.3954], ["Ga", 0.5, 0.0, 0.3954], ["Ga", 0.6667, 0.3333, 0.3954], ["Ga", 0.8333, 0.6667, 0.3954], ["Ga", 0.8333, 0.1667, 0.3954], ["N", 0.1667, 0.6667, 0.3811], ["N", 0.3333, 1.0, 0.3811], ["N", 0.1667, 0.1667, 0.3811], ["N", 0.3333, 0.5, 0.3811], ["N", 0.5, 0.8333, 0.3811], ["N", 0.5, 0.3333, 0.3811], ["N", 0.6667, 0.6667, 0.3811], ["N", 0.8333, 1.0, 0.3811], ["N", 0.6667, 0.1667, 0.3811], ["N", 0.8333, 0.5, 0.3811], ["N", 0.0, 0.8333, 0.3811], ["N", 1.0, 0.3333, 0.3811], ["H", 0.3333, 1.0, 0.3582], ["H", 0.1667, 0.1667, 0.3582], ["H", 0.3333, 0.5, 0.3582], ["H", 0.5, 0.8333, 0.3582], ["H", 0.6667, 0.6667, 0.3582], ["H", 0.6667, 0.1667, 0.3582], ["H", 0.8333, 0.5, 0.3582], ["H", 0.0, 0.8333, 0.3582], ["H", 1.0, 0.3333, 0.3582], ["Ga", 0.9983, 0.505, 0.9988], ["Ga", 0.1677, 0.8374, 0.9989], ["Ga", 0.0001, 0.0034, 0.0015], ["Ga", 0.1649, 0.3367, 0.9993], ["Ga", 0.3307, 0.6655, 0.9981], ["Ga", 0.3286, 0.1689, 0.9985], ["Ga", 0.5012, 0.4999, 0.9987], ["Ga", 0.659, 0.8296, 0.0013], ["Ga", 0.4976, 0.9988, 0.9989], ["Ga", 0.6632, 0.335, 0.9987], ["Ga", 0.8303, 0.6721, 0.0003], ["Ga", 0.8302, 0.167, 0.0077], ["N", 0.1665, 0.6687, 0.0134], ["N", 0.3315, 0.0038, 0.0137], ["N", 0.1645, 0.1711, 0.0145], ["N", 0.333, 0.4999, 0.0134], ["N", 0.4942, 0.8311, 0.0145], ["N", 0.4959, 0.3323, 0.0138], ["N", 0.6638, 0.6657, 0.0152], ["N", 0.8286, 0.9984, 0.0149], ["N", 0.6643, 0.169, 0.0143], ["N", 0.8315, 0.5031, 0.0133], ["N", 0.0003, 0.8365, 0.0145], ["N", 0.9976, 0.337, 0.0138], ["Ga", 0.1675, 0.6677, 0.0574], ["Ga", 0.3328, 0.0006, 0.0574], ["Ga", 0.1675, 0.1678, 0.058], ["Ga", 0.3342, 0.5007, 0.0573], ["Ga", 0.4985, 0.8327, 0.0578], ["Ga", 0.499, 0.3331, 0.0575], ["Ga", 0.6661, 0.6656, 0.0584], ["Ga", 0.8327, 0.998, 0.0592], ["Ga", 0.6641, 0.1668, 0.0586], ["Ga", 0.8331, 0.5004, 0.0574], ["Ga", 0.0007, 0.8333, 0.058], ["Ga", 0.0019, 0.3359, 0.0587], ["N", 0.0, 0.5, 0.0724], ["N", 0.1667, 0.8333, 0.0724], ["N", 0.0, 0.0, 0.0724], ["N", 0.1667, 0.3333, 0.0724], ["N", 0.3333, 0.6667, 0.0724], ["N", 0.3333, 0.1667, 0.0724], ["N", 0.5, 0.5, 0.0724], ["N", 0.6667, 0.8333, 0.0724], ["N", 0.5, 0.0, 0.0724], ["N", 0.6667, 0.3333, 0.0724], ["N", 0.8333, 0.6667, 0.0724], ["N", 0.8333, 0.1667, 0.0724], ["Ga", 0.0, 0.5, 0.1162], ["Ga", 0.1667, 0.8333, 0.1162], ["Ga", 0.0, 0.0, 0.1162], ["Ga", 0.1667, 0.3333, 0.1162], ["Ga", 0.3333, 0.6667, 0.1162], ["Ga", 0.3333, 0.1667, 0.1162], ["Ga", 0.5, 0.5, 0.1162], ["Ga", 0.6667, 0.8333, 0.1162], ["Ga", 0.5, 0.0, 0.1162], ["Ga", 0.6667, 0.3333, 0.1162], ["Ga", 0.8333, 0.6667, 0.1162], ["Ga", 0.8333, 0.1667, 0.1162], ["N", 0.1667, 0.6667, 0.1306], ["N", 0.3333, 1.0, 0.1306], ["N", 0.1667, 0.1667, 0.1306], ["N", 0.3333, 0.5, 0.1306], ["N", 0.5, 0.8333, 0.1306], ["N", 0.5, 0.3333, 0.1306], ["N", 0.6667, 0.6667, 0.1306], ["N", 0.8333, 1.0, 0.1306], ["N", 0.6667, 0.1667, 0.1306], ["N", 0.8333, 0.5, 0.1306], ["N", 0.0, 0.8333, 0.1306], ["N", 1.0, 0.3333, 0.1306], ["Ga", 0.1667, 0.6667, 0.1744], ["Ga", 0.3333, 1.0, 0.1744], ["Ga", 0.1667, 0.1667, 0.1744], ["Ga", 0.3333, 0.5, 0.1744], ["Ga", 0.5, 0.8333, 0.1744], ["Ga", 0.5, 0.3333, 0.1744], ["Ga", 0.6667, 0.6667, 0.1744], ["Ga", 0.8333, 1.0, 0.1744], ["Ga", 0.6667, 0.1667, 0.1744], ["Ga", 0.8333, 0.5, 0.1744], ["Ga", 0.0, 0.8333, 0.1744], ["Ga", 1.0, 0.3333, 0.1744], ["N", 0.0, 0.5, 0.1887], ["N", 0.1667, 0.8333, 0.1887], ["N", 0.0, 0.0, 0.1887], ["N", 0.1667, 0.3333, 0.1887], ["N", 0.3333, 0.6667, 0.1887], ["N", 0.3333, 0.1667, 0.1887], ["N", 0.5, 0.5, 0.1887], ["N", 0.6667, 0.8333, 0.1887], ["N", 0.5, 0.0, 0.1887], ["N", 0.6667, 0.3333, 0.1887], ["N", 0.8333, 0.6667, 0.1887], ["N", 0.8333, 0.1667, 0.1887], ["Ga", 0.0, 0.5, 0.2325], ["Ga", 0.1667, 0.8333, 0.2325], ["Ga", 0.0, 0.0, 0.2325], ["Ga", 0.1667, 0.3333, 0.2325], ["Ga", 0.3333, 0.6667, 0.2325], ["Ga", 0.3333, 0.1667, 0.2325], ["Ga", 0.5, 0.5, 0.2325], ["Ga", 0.6667, 0.8333, 0.2325], ["Ga", 0.5, 0.0, 0.2325], ["Ga", 0.6667, 0.3333, 0.2325], ["Ga", 0.8333, 0.6667, 0.2325], ["Ga", 0.8333, 0.1667, 0.2325], ["N", 0.1667, 0.6667, 0.2468], ["N", 0.3333, 1.0, 0.2468], ["N", 0.1667, 0.1667, 0.2468], ["N", 0.3333, 0.5, 0.2468], ["N", 0.5, 0.8333, 0.2468], ["N", 0.5, 0.3333, 0.2468], ["N", 0.6667, 0.6667, 0.2468], ["N", 0.8333, 1.0, 0.2468], ["N", 0.6667, 0.1667, 0.2468], ["N", 0.8333, 0.5, 0.2468], ["N", 0.0, 0.8333, 0.2468], ["N", 1.0, 0.3333, 0.2468], ["H", 0.3333, 1.0, 0.2696], ["H", 0.1667, 0.1667, 0.2696], ["H", 0.3333, 0.5, 0.2696], ["H", 0.5, 0.8333, 0.2696], ["H", 0.6667, 0.6667, 0.2696], ["H", 0.6667, 0.1667, 0.2696], ["H", 0.8333, 0.5, 0.2696], ["H", 0.0, 0.8333, 0.2696], ["H", 1.0, 0.3333, 0.2696], ["O", 0.1568, 0.33, 0.9014], ["Zr", 0.1308, 0.8058, 0.8188], ["Zr", 0.2095, 0.4849, 0.7021], ["O", 0.3188, 0.5977, 0.9006], ["Zr", 0.4286, 0.4262, 0.7488], ["O", 0.4857, 0.8219, 0.768], ["O", 0.9544, 0.0576, 0.9055], ["O", 0.399, 0.9456, 0.7313], ["O", 0.2156, 0.0443, 0.7254], ["O", 0.1869, 0.4008, 0.8406], ["O", 0.3253, 0.6347, 0.9567], ["O", 0.3505, 0.2368, 0.7822], ["O", 0.364, 0.3036, 0.8424], ["O", 0.5055, 0.2265, 0.9017], ["O", 0.328, 0.1875, 0.6678], ["Zr", 0.2963, 0.7656, 0.8757], ["O", 0.1799, 0.8219, 0.6693], ["O", 0.0214, 0.0558, 0.7805], ["Zr", 0.0343, 0.9631, 0.8723], ["O", 0.2477, 0.9063, 0.7791], ["O", 0.6801, 0.4604, 0.7804], ["O", 0.5664, 0.2233, 0.828], ["O", 0.6171, 0.5668, 0.7268], ["Zr", 0.6061, 0.408, 0.9226], ["Zr", 0.5758, 0.699, 0.7017], ["O", 0.4862, 0.293, 0.7264], ["O", 0.3941, 0.5874, 0.7263], ["Zr", 0.7079, 0.1758, 0.8097], ["Zr", 0.375, 0.4946, 0.8657], ["Zr", 0.6472, 0.9172, 0.8702], ["O", 0.7533, 0.8503, 0.728], ["O", 0.8941, 0.3625, 0.7802], ["Dy", 0.5037, 0.7085, 0.8054], ["O", 0.964, 0.3939, 0.8972], ["O", 0.1717, 0.0128, 0.8328], ["Zr", 0.997, 0.6901, 0.9343], ["O", 0.988, 0.0254, 0.9607], ["Zr", 0.8695, 0.5407, 0.7655], ["O", 0.278, 0.6118, 0.7917], ["Zr", 0.6087, 0.9978, 0.7466], ["O", 0.2597, 0.918, 0.8901], ["Zr", 0.9185, 0.517, 0.8689], ["O", 0.5219, 0.5118, 0.9571], ["O", 0.028, 0.1263, 0.8463], ["O", 0.8137, 0.6223, 0.6711], ["Zr", 0.886, 0.8633, 0.7646], ["O", 0.1432, 0.3371, 0.9578], ["Zr", 0.6286, 0.4344, 0.6958], ["O", 0.2988, 0.1651, 0.9569], ["Zr", 0.2745, 0.7487, 0.7616], ["O", 0.8447, 0.7083, 0.959], ["O", 0.0118, 0.4918, 0.6711], ["Zr", 0.1765, 0.2072, 0.8146], ["O", 0.6525, 0.3423, 0.9585], ["O", 0.7671, 0.5058, 0.8394], ["O", 0.0713, 0.6322, 0.7839], ["O", 0.7269, 0.7823, 0.794], ["Dy", 0.3683, 0.029, 0.9315], ["O", 0.57, 0.1307, 0.7709], ["O", 0.7796, 0.1425, 0.7205], ["O", 0.9342, 0.7263, 0.7401], ["Zr", 0.8253, 0.004, 0.693], ["Zr", 0.9642, 0.2055, 0.7562], ["O", 0.8069, 0.5296, 0.9054], ["Zr", 0.8545, 0.3207, 0.6944], ["O", 0.7695, 0.11, 0.8805], ["O", 0.6918, 0.3234, 0.669], ["O", 0.931, 0.7479, 0.7965], ["O", 0.5632, 0.8803, 0.7058], ["Zr", 0.1442, 0.176, 0.9309], ["O", 0.4358, 0.6986, 0.8519], ["Zr", 0.1811, 0.1592, 0.6964], ["O", 0.1036, 0.6154, 0.8425], ["Zr", 0.1389, 0.4853, 0.9269], ["O", 0.1063, 0.6486, 0.9025], ["O", 0.4826, 0.0082, 0.6648], ["O", 0.1739, 0.3413, 0.6698], ["O", 0.2114, 0.1149, 0.8949], ["Zr", 0.7922, 0.7096, 0.8319], ["Dy", 0.3788, 0.1036, 0.8601], ["O", 0.351, 0.6671, 0.671], ["O", 0.9645, 0.8293, 0.9097], ["O", 0.6552, 0.8114, 0.9605], ["Zr", 0.834, 0.8726, 0.9337], ["O", 0.6617, 0.7895, 0.9053], ["Zr", 0.3652, 0.096, 0.755], ["O", 0.0228, 0.3724, 0.7234], ["O", 0.9865, 0.0918, 0.7227], ["O", 0.1171, 0.3197, 0.7862], ["O", 0.1929, 0.6711, 0.72], ["O", 0.8159, 0.4597, 0.7202], ["Zr", 0.5528, 0.3997, 0.8168], ["O", 0.0018, 0.0216, 0.6693], ["O", 0.4983, 0.9974, 0.9594], ["O", 0.7039, 0.8275, 0.6665], ["Zr", 0.0836, 0.4671, 0.8087], ["O", 0.8163, 0.8695, 0.8564], ["O", 0.6335, 0.9883, 0.8276], ["Zr", 0.3673, 0.8549, 0.6901], ["O", 0.1621, 0.8397, 0.9572], ["O", 0.3204, 0.8776, 0.837], ["Dy", 0.9999, 0.6801, 0.6974], ["O", 0.4837, 0.9, 0.893], ["O", 0.5739, 0.5744, 0.84], ["Zr", 0.4943, 0.6517, 0.9323], ["O", 0.2425, 0.3293, 0.7251], ["O", 0.8992, 0.3304, 0.8391], ["O", 0.7794, 0.0782, 0.7765], ["O", 0.5262, 0.518, 0.6713], ["O", 0.9831, 0.759, 0.854], ["O", 0.4594, 0.5001, 0.7894], ["Zr", 0.9697, 0.2371, 0.874], ["O", 0.4877, 0.4941, 0.9017], ["O", 0.013, 0.5268, 0.9572], ["O", 0.84, 0.1655, 0.6656]]}, "structure_after_r2scan": {"lattice_angstrom": [[9.567, 5.524, 0.0], [-9.567, 5.524, 0.0], [0.0, 0.0, 44.686]], "sites_fractional": [["Ga", 0.0047, 0.4987, 0.6287], ["Ga", 0.1704, 0.8338, 0.6283], ["Ga", 0.002, 0.9997, 0.6281], ["Ga", 0.1686, 0.3311, 0.6285], ["Ga", 0.3377, 0.6641, 0.6285], ["Ga", 0.335, 0.166, 0.6283], ["Ga", 0.5034, 0.499, 0.6295], ["Ga", 0.6708, 0.8307, 0.626], ["Ga", 0.5015, 0.0013, 0.6253], ["Ga", 0.6715, 0.3292, 0.6273], ["Ga", 0.8296, 0.6594, 0.6304], ["Ga", 0.8364, 0.165, 0.6247], ["N", 0.1707, 0.6653, 0.6143], ["N", 0.3322, 0.9998, 0.6126], ["N", 0.1674, 0.1657, 0.6133], ["N", 0.3371, 0.498, 0.6144], ["N", 0.5026, 0.8312, 0.6135], ["N", 0.5052, 0.3334, 0.6146], ["N", 0.6682, 0.6622, 0.6134], ["N", 0.8362, 0.9981, 0.6124], ["N", 0.6697, 0.1654, 0.6121], ["N", 0.8379, 0.4981, 0.6141], ["N", 0.9987, 0.829, 0.6156], ["N", 0.0043, 0.3342, 0.6133], ["Ga", 0.1672, 0.6664, 0.5703], ["Ga", 0.3323, 0.0002, 0.5695], ["Ga", 0.1666, 0.1667, 0.57], ["Ga", 0.3341, 0.4997, 0.5704], ["Ga", 0.5, 0.8326, 0.5697], ["Ga", 0.5006, 0.3336, 0.5704], ["Ga", 0.667, 0.6653, 0.57], ["Ga", 0.8341, 0.9996, 0.5692], ["Ga", 0.6669, 0.167, 0.5689], ["Ga", 0.8343, 0.5003, 0.5703], ["Ga", 0.9993, 0.8324, 0.5709], ["Ga", 0.0014, 0.3344, 0.5697], ["N", 0.0, 0.5, 0.5554], ["N", 0.1667, 0.8333, 0.5554], ["N", 0.0, 0.0, 0.5554], ["N", 0.1667, 0.3333, 0.5554], ["N", 0.3333, 0.6667, 0.5554], ["N", 0.3333, 0.1667, 0.5554], ["N", 0.5, 0.5, 0.5554], ["N", 0.6667, 0.8333, 0.5554], ["N", 0.5, 0.0, 0.5554], ["N", 0.6667, 0.3333, 0.5554], ["N", 0.8333, 0.6667, 0.5554], ["N", 0.8333, 0.1667, 0.5554], ["Ga", 0.0, 0.5, 0.5116], ["Ga", 0.1667, 0.8333, 0.5116], ["Ga", 0.0, 0.0, 0.5116], ["Ga", 0.1667, 0.3333, 0.5116], ["Ga", 0.3333, 0.6667, 0.5116], ["Ga", 0.3333, 0.1667, 0.5116], ["Ga", 0.5, 0.5, 0.5116], ["Ga", 0.6667, 0.8333, 0.5116], ["Ga", 0.5, 0.0, 0.5116], ["Ga", 0.6667, 0.3333, 0.5116], ["Ga", 0.8333, 0.6667, 0.5116], ["Ga", 0.8333, 0.1667, 0.5116], ["N", 0.1667, 0.6667, 0.4973], ["N", 0.3333, 1.0, 0.4973], ["N", 0.1667, 0.1667, 0.4973], ["N", 0.3333, 0.5, 0.4973], ["N", 0.5, 0.8333, 0.4973], ["N", 0.5, 0.3333, 0.4973], ["N", 0.6667, 0.6667, 0.4973], ["N", 0.8333, 1.0, 0.4973], ["N", 0.6667, 0.1667, 0.4973], ["N", 0.8333, 0.5, 0.4973], ["N", 0.0, 0.8333, 0.4973], ["N", 1.0, 0.3333, 0.4973], ["Ga", 0.1667, 0.6667, 0.4535], ["Ga", 0.3333, 1.0, 0.4535], ["Ga", 0.1667, 0.1667, 0.4535], ["Ga", 0.3333, 0.5, 0.4535], ["Ga", 0.5, 0.8333, 0.4535], ["Ga", 0.5, 0.3333, 0.4535], ["Ga", 0.6667, 0.6667, 0.4535], ["Ga", 0.8333, 1.0, 0.4535], ["Ga", 0.6667, 0.1667, 0.4535], ["Ga", 0.8333, 0.5, 0.4535], ["Ga", 0.0, 0.8333, 0.4535], ["Ga", 1.0, 0.3333, 0.4535], ["N", 0.0, 0.5, 0.4392], ["N", 0.1667, 0.8333, 0.4392], ["N", 0.0, 0.0, 0.4392], ["N", 0.1667, 0.3333, 0.4392], ["N", 0.3333, 0.6667, 0.4392], ["N", 0.3333, 0.1667, 0.4392], ["N", 0.5, 0.5, 0.4392], ["N", 0.6667, 0.8333, 0.4392], ["N", 0.5, 0.0, 0.4392], ["N", 0.6667, 0.3333, 0.4392], ["N", 0.8333, 0.6667, 0.4392], ["N", 0.8333, 0.1667, 0.4392], ["Ga", 0.0, 0.5, 0.3954], ["Ga", 0.1667, 0.8333, 0.3954], ["Ga", 0.0, 0.0, 0.3954], ["Ga", 0.1667, 0.3333, 0.3954], ["Ga", 0.3333, 0.6667, 0.3954], ["Ga", 0.3333, 0.1667, 0.3954], ["Ga", 0.5, 0.5, 0.3954], ["Ga", 0.6667, 0.8333, 0.3954], ["Ga", 0.5, 0.0, 0.3954], ["Ga", 0.6667, 0.3333, 0.3954], ["Ga", 0.8333, 0.6667, 0.3954], ["Ga", 0.8333, 0.1667, 0.3954], ["N", 0.1667, 0.6667, 0.3811], ["N", 0.3333, 1.0, 0.3811], ["N", 0.1667, 0.1667, 0.3811], ["N", 0.3333, 0.5, 0.3811], ["N", 0.5, 0.8333, 0.3811], ["N", 0.5, 0.3333, 0.3811], ["N", 0.6667, 0.6667, 0.3811], ["N", 0.8333, 1.0, 0.3811], ["N", 0.6667, 0.1667, 0.3811], ["N", 0.8333, 0.5, 0.3811], ["N", 0.0, 0.8333, 0.3811], ["N", 1.0, 0.3333, 0.3811], ["H", 0.3333, 1.0, 0.3582], ["H", 0.1667, 0.1667, 0.3582], ["H", 0.3333, 0.5, 0.3582], ["H", 0.5, 0.8333, 0.3582], ["H", 0.6667, 0.6667, 0.3582], ["H", 0.6667, 0.1667, 0.3582], ["H", 0.8333, 0.5, 0.3582], ["H", 0.0, 0.8333, 0.3582], ["H", 1.0, 0.3333, 0.3582], ["Ga", 0.9983, 0.5043, 0.9991], ["Ga", 0.1684, 0.838, 0.9995], ["Ga", 0.9996, 0.0031, 0.0019], ["Ga", 0.1647, 0.3355, 0.9992], ["Ga", 0.3295, 0.6642, 0.9972], ["Ga", 0.3277, 0.1709, 0.9994], ["Ga", 0.5016, 0.5018, 0.9974], ["Ga", 0.6579, 0.8296, 0.0004], ["Ga", 0.4995, 0.9994, 0.9997], ["Ga", 0.6615, 0.3346, 0.9989], ["Ga", 0.8308, 0.6711, 0.001], ["Ga", 0.8302, 0.1674, 0.0073], ["N", 0.1667, 0.6687, 0.0136], ["N", 0.3327, 0.0053, 0.0139], ["N", 0.163, 0.1708, 0.0151], ["N", 0.3329, 0.4997, 0.0131], ["N", 0.4932, 0.8295, 0.0143], ["N", 0.4958, 0.3347, 0.0139], ["N", 0.664, 0.6668, 0.0149], ["N", 0.8277, 0.9983, 0.0148], ["N", 0.6653, 0.1704, 0.0148], ["N", 0.8311, 0.502, 0.0135], ["N", 0.0007, 0.8367, 0.0148], ["N", 0.9981, 0.3369, 0.014], ["Ga", 0.1679, 0.6676, 0.0573], ["Ga", 0.3329, 0.0009, 0.0575], ["Ga", 0.1672, 0.1679, 0.0582], ["Ga", 0.3344, 0.5007, 0.0569], ["Ga", 0.4982, 0.832, 0.0577], ["Ga", 0.499, 0.334, 0.0574], ["Ga", 0.6657, 0.6657, 0.058], ["Ga", 0.8322, 0.9979, 0.0589], ["Ga", 0.6645, 0.1673, 0.0587], ["Ga", 0.833, 0.5001, 0.0575], ["Ga", 0.0006, 0.8333, 0.0582], ["Ga", 0.0019, 0.3358, 0.0585], ["N", 0.0, 0.5, 0.0724], ["N", 0.1667, 0.8333, 0.0724], ["N", 0.0, 0.0, 0.0724], ["N", 0.1667, 0.3333, 0.0724], ["N", 0.3333, 0.6667, 0.0724], ["N", 0.3333, 0.1667, 0.0724], ["N", 0.5, 0.5, 0.0724], ["N", 0.6667, 0.8333, 0.0724], ["N", 0.5, 0.0, 0.0724], ["N", 0.6667, 0.3333, 0.0724], ["N", 0.8333, 0.6667, 0.0724], ["N", 0.8333, 0.1667, 0.0724], ["Ga", 0.0, 0.5, 0.1162], ["Ga", 0.1667, 0.8333, 0.1162], ["Ga", 0.0, 0.0, 0.1162], ["Ga", 0.1667, 0.3333, 0.1162], ["Ga", 0.3333, 0.6667, 0.1162], ["Ga", 0.3333, 0.1667, 0.1162], ["Ga", 0.5, 0.5, 0.1162], ["Ga", 0.6667, 0.8333, 0.1162], ["Ga", 0.5, 0.0, 0.1162], ["Ga", 0.6667, 0.3333, 0.1162], ["Ga", 0.8333, 0.6667, 0.1162], ["Ga", 0.8333, 0.1667, 0.1162], ["N", 0.1667, 0.6667, 0.1306], ["N", 0.3333, 1.0, 0.1306], ["N", 0.1667, 0.1667, 0.1306], ["N", 0.3333, 0.5, 0.1306], ["N", 0.5, 0.8333, 0.1306], ["N", 0.5, 0.3333, 0.1306], ["N", 0.6667, 0.6667, 0.1306], ["N", 0.8333, 1.0, 0.1306], ["N", 0.6667, 0.1667, 0.1306], ["N", 0.8333, 0.5, 0.1306], ["N", 0.0, 0.8333, 0.1306], ["N", 1.0, 0.3333, 0.1306], ["Ga", 0.1667, 0.6667, 0.1744], ["Ga", 0.3333, 1.0, 0.1744], ["Ga", 0.1667, 0.1667, 0.1744], ["Ga", 0.3333, 0.5, 0.1744], ["Ga", 0.5, 0.8333, 0.1744], ["Ga", 0.5, 0.3333, 0.1744], ["Ga", 0.6667, 0.6667, 0.1744], ["Ga", 0.8333, 1.0, 0.1744], ["Ga", 0.6667, 0.1667, 0.1744], ["Ga", 0.8333, 0.5, 0.1744], ["Ga", 0.0, 0.8333, 0.1744], ["Ga", 1.0, 0.3333, 0.1744], ["N", 0.0, 0.5, 0.1887], ["N", 0.1667, 0.8333, 0.1887], ["N", 0.0, 0.0, 0.1887], ["N", 0.1667, 0.3333, 0.1887], ["N", 0.3333, 0.6667, 0.1887], ["N", 0.3333, 0.1667, 0.1887], ["N", 0.5, 0.5, 0.1887], ["N", 0.6667, 0.8333, 0.1887], ["N", 0.5, 0.0, 0.1887], ["N", 0.6667, 0.3333, 0.1887], ["N", 0.8333, 0.6667, 0.1887], ["N", 0.8333, 0.1667, 0.1887], ["Ga", 0.0, 0.5, 0.2325], ["Ga", 0.1667, 0.8333, 0.2325], ["Ga", 0.0, 0.0, 0.2325], ["Ga", 0.1667, 0.3333, 0.2325], ["Ga", 0.3333, 0.6667, 0.2325], ["Ga", 0.3333, 0.1667, 0.2325], ["Ga", 0.5, 0.5, 0.2325], ["Ga", 0.6667, 0.8333, 0.2325], ["Ga", 0.5, 0.0, 0.2325], ["Ga", 0.6667, 0.3333, 0.2325], ["Ga", 0.8333, 0.6667, 0.2325], ["Ga", 0.8333, 0.1667, 0.2325], ["N", 0.1667, 0.6667, 0.2468], ["N", 0.3333, 1.0, 0.2468], ["N", 0.1667, 0.1667, 0.2468], ["N", 0.3333, 0.5, 0.2468], ["N", 0.5, 0.8333, 0.2468], ["N", 0.5, 0.3333, 0.2468], ["N", 0.6667, 0.6667, 0.2468], ["N", 0.8333, 1.0, 0.2468], ["N", 0.6667, 0.1667, 0.2468], ["N", 0.8333, 0.5, 0.2468], ["N", 0.0, 0.8333, 0.2468], ["N", 1.0, 0.3333, 0.2468], ["H", 0.3333, 1.0, 0.2696], ["H", 0.1667, 0.1667, 0.2696], ["H", 0.3333, 0.5, 0.2696], ["H", 0.5, 0.8333, 0.2696], ["H", 0.6667, 0.6667, 0.2696], ["H", 0.6667, 0.1667, 0.2696], ["H", 0.8333, 0.5, 0.2696], ["H", 0.0, 0.8333, 0.2696], ["H", 1.0, 0.3333, 0.2696], ["O", 0.1407, 0.3082, 0.9016], ["Zr", 0.129, 0.7972, 0.8198], ["Zr", 0.2065, 0.4824, 0.7018], ["O", 0.2985, 0.5712, 0.8992], ["Zr", 0.4233, 0.4239, 0.7477], ["O", 0.4832, 0.822, 0.7699], ["O", 0.9453, 0.0423, 0.9055], ["O", 0.3958, 0.942, 0.7319], ["O", 0.2124, 0.0433, 0.7267], ["O", 0.1795, 0.3905, 0.8404], ["O", 0.3206, 0.6292, 0.956], ["O", 0.3518, 0.229, 0.7847], ["O", 0.3535, 0.2917, 0.8437], ["O", 0.5006, 0.2347, 0.9028], ["O", 0.3242, 0.1814, 0.6683], ["Zr", 0.3001, 0.7531, 0.878], ["O", 0.1797, 0.8207, 0.6697], ["O", 0.0173, 0.0457, 0.7816], ["Zr", 0.0194, 0.9497, 0.8717], ["O", 0.2502, 0.9024, 0.7808], ["O", 0.6881, 0.4698, 0.7841], ["O", 0.557, 0.2111, 0.8294], ["O", 0.6155, 0.5641, 0.7271], ["Zr", 0.6049, 0.4167, 0.9236], ["Zr", 0.5754, 0.6966, 0.7018], ["O", 0.4841, 0.2908, 0.727], ["O", 0.3926, 0.5844, 0.7261], ["Zr", 0.7011, 0.1619, 0.8124], ["Zr", 0.3678, 0.4791, 0.8647], ["Zr", 0.6473, 0.8922, 0.871], ["O", 0.7543, 0.8462, 0.7276], ["O", 0.8979, 0.3641, 0.7801], ["Dy", 0.4996, 0.6971, 0.8051], ["O", 0.9577, 0.3852, 0.8974], ["O", 0.1643, 0.0015, 0.8344], ["Zr", 0.004, 0.6902, 0.9351], ["O", 0.9871, 0.0203, 0.9612], ["Zr", 0.8714, 0.537, 0.7661], ["O", 0.2753, 0.6017, 0.791], ["Zr", 0.6056, 0.9955, 0.7476], ["O", 0.3199, 0.9278, 0.8949], ["Zr", 0.9147, 0.5151, 0.8704], ["O", 0.5228, 0.5175, 0.9562], ["O", 0.0179, 0.116, 0.847], ["O", 0.8141, 0.6217, 0.6713], ["Zr", 0.883, 0.8547, 0.7647], ["O", 0.1365, 0.3271, 0.958], ["Zr", 0.6273, 0.4314, 0.6965], ["O", 0.2947, 0.1676, 0.9583], ["Zr", 0.2729, 0.7438, 0.762], ["O", 0.8472, 0.7017, 0.9599], ["O", 0.0103, 0.4893, 0.6715], ["Zr", 0.165, 0.193, 0.815], ["O", 0.6404, 0.3352, 0.9589], ["O", 0.7623, 0.4932, 0.8421], ["O", 0.0737, 0.6307, 0.7844], ["O", 0.7212, 0.7678, 0.7931], ["Dy", 0.3832, 0.0474, 0.935], ["O", 0.5663, 0.1273, 0.7718], ["O", 0.776, 0.139, 0.7211], ["O", 0.9351, 0.7224, 0.7403], ["Zr", 0.824, 0.0016, 0.6935], ["Zr", 0.9597, 0.2036, 0.7565], ["O", 0.8097, 0.5295, 0.9073], ["Zr", 0.8517, 0.3172, 0.6947], ["O", 0.7535, 0.0859, 0.8831], ["O", 0.6901, 0.3216, 0.6693], ["O", 0.9305, 0.7394, 0.7968], ["O", 0.5592, 0.8742, 0.7074], ["Zr", 0.1374, 0.1626, 0.9306], ["O", 0.4332, 0.6885, 0.8518], ["Zr", 0.1781, 0.155, 0.6969], ["O", 0.0969, 0.6029, 0.8428], ["Zr", 0.1307, 0.4699, 0.9273], ["O", 0.1069, 0.6474, 0.9026], ["O", 0.4854, 0.003, 0.6653], ["O", 0.1727, 0.339, 0.6698], ["O", 0.2011, 0.0871, 0.8957], ["Zr", 0.7842, 0.6875, 0.8305], ["Dy", 0.3727, 0.0965, 0.8622], ["O", 0.3493, 0.6647, 0.671], ["O", 0.9727, 0.8259, 0.9104], ["O", 0.6541, 0.8134, 0.9596], ["Zr", 0.8333, 0.8606, 0.9349], ["O", 0.6805, 0.7682, 0.9047], ["Zr", 0.3626, 0.0901, 0.7561], ["O", 0.0197, 0.3696, 0.7235], ["O", 0.9847, 0.091, 0.7231], ["O", 0.1124, 0.3097, 0.7864], ["O", 0.1931, 0.6682, 0.72], ["O", 0.8126, 0.4555, 0.7208], ["Zr", 0.5361, 0.3796, 0.8156], ["O", 0.9994, 0.0182, 0.6697], ["O", 0.5113, 0.0033, 0.9604], ["O", 0.7001, 0.8271, 0.6667], ["Zr", 0.0825, 0.4604, 0.8089], ["O", 0.8051, 0.8512, 0.8542], ["O", 0.6259, 0.9751, 0.83], ["Zr", 0.3662, 0.8518, 0.6905], ["O", 0.1672, 0.8418, 0.9581], ["O", 0.3121, 0.8673, 0.8403], ["Dy", 0.9989, 0.6762, 0.6975], ["O", 0.4886, 0.8281, 0.9013], ["O", 0.565, 0.558, 0.8387], ["Zr", 0.4905, 0.6618, 0.9285], ["O", 0.2368, 0.3257, 0.7253], ["O", 0.8852, 0.3047, 0.8388], ["O", 0.7763, 0.0756, 0.7776], ["O", 0.5257, 0.5147, 0.6716], ["O", 0.9766, 0.7478, 0.8547], ["O", 0.4495, 0.4884, 0.7886], ["Zr", 0.9522, 0.2203, 0.875], ["O", 0.4818, 0.4936, 0.9011], ["O", 0.0119, 0.5214, 0.9577], ["O", 0.8395, 0.1638, 0.666]]}, "definitions": "The barrier for holes is the channel's valence edge less the insulator's, and that for electrons is the insulator's conduction edge less the channel's. By our own rule, the glass's valence edge passes over one filled level for every 20 anions, which in oxides usually puts it 0.2 to 0.7 eV under the highest, and with nitrogen can put it further. Its conduction edge passes over up to as many empty levels that are spread over fewer than ten atoms.", "run_times": ["r²SCAN and HSE06 on the channel's crystal in our DFT code (4 atoms): 11 s on 16 vCPUs (Intel Xeon).", "melt, quench and vibrations of the glass with PET-MAD, 6 runs (103 atoms): 957 to 1,817 s each on 4 vCPUs (AMD EPYC, Intel Xeon).", "r²SCAN relaxation of the glass in our DFT code, 6 runs (103 atoms): 109 to 394 s each on 16 vCPUs (AMD EPYC, Intel Xeon).", "levels of the glass in our DFT code, once with HSE06 and twice with dielectric-dependent PBE0, 6 runs (103 atoms): 258 to 409 s each on 16 vCPUs (AMD EPYC, Intel Xeon).", "melt and quench of the insulator on the channel with PET-MAD, 10 runs (283 atoms): 874 to 2,782 s each on 16 vCPUs (AMD EPYC, Intel Xeon).", "r²SCAN relaxation of the stack in our DFT code, 10 runs (373 atoms): 318 to 993 s each on 16 vCPUs (AMD EPYC, Intel Xeon)."]}